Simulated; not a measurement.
{"formula": "Ba2PdPt", "space_group": "P2_1/m", "property": "optical response and colour of a metal", "method": {"name": "r²SCAN", "program": "dft", "known_error": "In our tests on 21 metals, its reflectance near 633 nm missed the measured one by 4 percentage points in the median, but by 19 to 28 in copper, TiN and AuAl₂, and in an earlier test by 38 in VN."}, "notes": ["The spectrum is that of independent particles, without local fields or spin–orbit coupling. The free electrons' damping isn't calculated, but taken as 0.1 eV. The transitions between bands are smeared by 0.1 eV, and their lifetimes, which would smooth peaks and dips, are left out.", "A reflectance is a flat surface's at normal incidence, and the colour is that of its mirror reflection in daylight. They and ε are means over polarisations. The film is free-standing and has that mean ε, and the sunlight is AM1.5G. The sphere is far smaller than the wavelength, and a value for a range is a mean over photon energy. The dip is the lowest clear local minimum from 390 to 750 nm, and its place is only rough.", "The lowest plasmon is taken as the first energy at which ε₁ rises through zero with an ε₂ under 2, or under 5 if that zero is sharp. The strongest peak of energy loss can lie far higher."], "structure": {"cell": {"a": 6.263, "b": 4.656, "c": 8.832, "beta": 111.02}, "sites": [["Ba", "2e", 0.2019, 0.25, 0.4283], ["Ba", "2e", 0.7123, 0.25, 0.9338], ["Pd", "2e", 0.6443, 0.25, 0.2844], ["Pt", "2e", 0.1434, 0.25, 0.7861]], "relaxed_in": "r²SCAN", "starting_structure": "a calculated one from the Alexandria database"}, "values": {"unscreened_plasma_energy_of_free_electrons_eV": 1.69, "least_unscreened_plasma_energy_over_polarisations_eV": 1.38, "polarisation_of_plasmon_and_onset": "in the direction in which the crystal conducts best", "lowest_plasmon_eV": 6.01, "interband_onset_eV": null, "reflectance_percent": {"450 nm": 40, "550 nm": 43, "633 nm": 40, "650 nm": 40}, "permittivity_at_633_nm": {"ε1": 4.4, "ε2": 11}, "dip_in_reflectance": {"wavelength_nm": 440, "reflectance_percent": 40}, "interband_ε2": {"0.5 eV": 27, "0.75 eV": 22, "1 eV": 21, "1.25 eV": 20, "1.5 eV": 16, "2 eV": 11, "3 eV": 12, "5 eV": 5.0}, "colour_CIELAB": {"L*": 71, "a*": -2, "b*": 1, "C*": 3}, "sunlight_absorbed_by_an_opaque_piece_percent": 55, "daylight_through_a_10_nm_film_percent": 37, "width_of_hyperbolic_range_eV": 0.0, "absorption_of_a_small_sphere_in_water_um2_per_um3": {"400 to 700 nm": 16, "700 to 1350 nm": 6.5}, "mean_interband_ε2_from_800_to_2500_nm": 21}, "ground_state": {"method": "r²SCAN", "program": "dft", "energy_above_hull_meV_per_atom": 19, "magnetic_order": "none"}, "notes_on_the_results": {"notes": ["The free electrons' plasma energy is 1.69 eV (2.1 along b, 1.5 at 33° from c and 1.4 at 54° from a). The plasmon is given for light polarised in the direction in which the crystal conducts best. That polarisation's ε₁ first rises through zero at 0.33 eV, but with an ε₂ of 61 that is too damped to count as a plasmon. The lowest zero that is sharp, or has little loss, is the plasmon at 6.01 eV.", "For light polarised in the direction in which the crystal conducts best, the ε₂ of the transitions between bands is already over 1 at 0.3 eV, the lowest energy that is looked at, so no onset is given. A clear window, in which it stays under 1 just above the plasmon, is looked for only where the plasmon lies under 5 eV.", "At 633 nm, by axis, ε is −2.2 + 16i along b, 7.1 + 8.5i at 40° from c and 8.2 + 9.3i at 19° from a. Depending on the polarisation, the reflectance runs from 33 to 53%, a contrast of 19 points by the unrounded values.", "The absorption of a small sphere of it in water has no strong, clear peak between 0.5 and 5 eV, but rises to 107 μm² per μm³ by 5 eV. The sphere's plasmon needs ε₁ near −3.5 and a small ε₂.", "From 6.02 eV to 7.86 eV, ε₁ is negative for one polarisation and positive for another, and that is the widest of several such stretches. But to count as hyperbolic it has to be larger in size than ε₂ in both, and no such range is 0.05 eV wide. Within that stretch it comes nearest at 7.28 eV, where ε is −0.72 + 2.5i at 41° from c and 0.98 + 2.3i along b."]}, "run_times": {"this_property": ["r²SCAN single point with independent-particle optics (8 atoms, 240 k-points, 120-point k-mesh for the optics, 163 bands, k·p interpolation between the k-points): 2.6 min on 4 vCPUs (AMD EPYC)."]}}